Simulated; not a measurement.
{"formula": "EuLu2Se4", "space_group": "Pnma", "property": "Bader charges", "method": {"name": "r²SCAN+rVV10, with Bader's analysis of the density", "program": "our DFT code", "known_error": "In our tests on over 100 crystals, our DFT code's and VASP's mean charges of an element differed by 0.01 e in the median, and by about 0.3 e at most, in perchlorates, where our DFT code's match a calculation with all the electrons."}, "notes": ["A Bader charge is not an oxidation state: in a salt it's usually smaller, and in an alloy it also counts how the atoms share the space.", "Our own script averages the atoms' charges, and gives any maximum of the density on a bond between two like atoms of a non-metal or metalloid to those atoms.", "The remaining notes are on the crystal's structure and ground state.", "r²SCAN can make the volume of a compound of divalent Eu 5% too small.", "r²SCAN puts europium's filled 4f states too high, so the real gap may be much wider than r²SCAN's.", "r²SCAN+rVV10 can choose the wrong magnetic order, or give one to a crystal that really has none."], "caution": "The crystal's structure or ground state is in some doubt; see the notes after the results.", "structure": {"cell": {"a": 12.312, "b": 4.025, "c": 14.564}, "sites": [["Eu", "4c", 0.2398, 0.25, 0.1667], ["Lu", "4c", 0.0601, 0.25, 0.3889], ["Lu", "4c", 0.0844, 0.25, 0.9033], ["Se", "4c", 0.093, 0.25, 0.5768], ["Se", "4c", 0.2957, 0.25, 0.8296], ["Se", "4c", 0.3708, 0.25, 0.5321], ["Se", "4c", 0.4712, 0.25, 0.2847]], "relaxed_in": "r²SCAN+rVV10", "starting_structure": "a calculated one from the Materials Project"}, "values": {"mean_charges_e": {"Eu": 1.48, "Lu": 1.91, "Se": -1.33}, "mean_basin_volumes_Å3": {"Eu": 20.6, "Lu": 14.4, "Se": 32.7}}, "ground_state": {"method": "r²SCAN+rVV10", "program": "our DFT code", "energy_above_hull_meV_per_atom": 0, "magnetic_order": "antiferromagnetic", "kind_of_order_is_decided_in_this_method": false}, "notes_on_the_results": {"notes": ["The remaining notes are on the crystal's structure and ground state.", "The magnetic order is undecided, since the lowest states are too close to rank with confidence."]}, "run_times": {"this_property": ["Our DFT code, r²SCAN+rVV10 single point with Bader charges (28 atoms, 81 k-points, spin-polarised): 4.6 min on 16 vCPUs (AMD EPYC)."]}}